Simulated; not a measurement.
{"formula": "Tl3PbBr5", "space_group": "P2_12_12_1", "property": "refractive index and optical absorption", "method": {"name": "r²SCAN with spin–orbit coupling, by independent particles, with the shift that would give HSE06's gap without the coupling, and without excitons, local fields or phonons", "program": "dft", "known_error": "In our tests it missed 15 measured gaps of compounds of Tl, Pb or Bi by 0.4 eV on average, mostly too low, and eight refractive indices were 4% too high."}, "notes": ["Each transition is smeared by 0.1 eV, which limits how well an onset is placed.", "In our tests on five halides of Tl or Pb, HSE06's gap with the coupling was 0.4 to 1.0 eV narrower than the measured one.", "The remaining notes are on the crystal's structure and ground state.", "Without spin–orbit coupling, the gap in r²SCAN+rVV10 of a halide of Tl or Pb is typically about 10% too narrow.", "With spin–orbit coupling a gap in r²SCAN+rVV10 is usually too narrow, so it needn't be nearer the real one than the gap without."], "caution": "The crystal's structure or ground state is in some doubt; see the notes after the results.", "structure": {"cell": {"a": 8.441, "b": 9.02, "c": 15.251}, "sites": [["Tl", "4a", 0.0618, 0.0926, 0.2878], ["Tl", "4a", 0.0811, 0.1694, 0.9782], ["Tl", "4a", 0.2204, 0.705, 0.054], ["Pb", "4a", 0.0723, 0.5394, 0.7948], ["Br", "4a", 0.0821, 0.9985, 0.521], ["Br", "4a", 0.0816, 0.8518, 0.8665], ["Br", "4a", 0.1031, 0.4445, 0.3897], ["Br", "4a", 0.2287, 0.2107, 0.7756], ["Br", "4a", 0.2381, 0.3416, 0.1505]], "relaxed_in": "r²SCAN+rVV10", "starting_structure": "a measured one from the Crystallography Open Database"}, "values": {"refractive_index_at_long_wavelengths": 2.37, "electronic_permittivity": 5.63, "refractive_index_at_589_nm": 2.55, "refractive_index_at_589_nm_by_polarisation": {"along a": 2.53, "along b": 2.55, "along c": 2.57}, "birefringence_at_long_wavelengths": 0.023, "birefringence_at_589_nm": 0.035, "abbe_number": 9.4, "onset_of_direct_absorption_at_1_per_μm_eV": 3.13, "onset_above_band_gap_eV": 0.03, "onset_of_direct_absorption_at_10_per_μm_eV": 3.31, "direct_absorption_at_589_nm_per_μm": 0, "efficiency_of_an_ideal_solar_cell_0.5_μm_thick_by_direct_absorption_percent": 3.2}, "ground_state": {"method": "r²SCAN+rVV10", "program": "dft", "energy_above_hull_meV_per_atom": 0, "magnetic_order": "none"}, "notes_on_the_results": {"notes": ["Every transition is moved up by 0.37 eV, which without the coupling would make the least direct gap 3.69 eV, as in HSE06. The coupling narrows r²SCAN's least direct gap by 0.59 eV, to 2.74 eV, which the shift makes 3.11 eV. It narrows r²SCAN's band gap by 0.59 eV, and the same change turns the 3.69 eV in HSE06 into 3.10 eV.", "The polarisations' onsets lie close together: their spread, from where one reaches 1 per μm to where all do, is 0.03 eV.", "Up to 10 eV, the mean ε₂, smoothed by 0.1 eV, has a peak of 8.3 at 4.7 eV.", "Sunlight (AM1.5G) offers 1.3 mA/cm² above the band gap of 3.10 eV, of which a film 500 nm thick on a mirror, with no reflection at its front, absorbs 1.3. With only the radiative loss of a perfect absorber with that gap, a film's efficiency would be 3.2%.", "Without the coupling, by the same functional and shift, absorption would reach 1 per μm at 3.71 eV, which is 0.02 eV above its band gap of 3.69 eV; the index at 589 nm would be 2.44; the Abbe number would be 13.3; a film's efficiency would be 0.5%.", "The remaining notes are on the crystal's structure and ground state.", "The ground state's band edges weren't searched for again with spin–orbit coupling, so its gap with that may be too wide."]}, "run_times": {"this_property": ["r²SCAN single point (36 atoms, 8 k-points): 25 s on 4 vCPUs (AMD EPYC).", "r²SCAN single point (36 atoms, 36 k-points): 18 s on 16 vCPUs (AMD EPYC).", "r²SCAN single point with band energies, 4 runs (36 atoms, 8 k-points): from 20 s (bands at 10 k-points) to 82 s (bands at 42 k-points) on 16 vCPUs (AMD EPYC), summing to 3.4 min.", "HSE06 single point with band energies (36 atoms, 4 k-points, bands at 8 k-points): 59 s on 32 vCPUs (Intel Xeon).", "r²SCAN+SOC single point with band energies (36 atoms, 8 k-points, with a search for the band edges over many further k-points): 65 s on 16 vCPUs (AMD EPYC).", "r²SCAN+SOC single point with independent-particle optics (36 atoms, 18 k-points, 144-point k-mesh for the optics, 752 bands): 20 min on 16 vCPUs (AMD EPYC).", "r²SCAN single point with independent-particle optics, 2 runs (36 atoms, 18 k-points, 376 bands): 1.8 min (k·p interpolation between the k-points) and 3.5 min (144-point k-mesh for the optics) on 16 vCPUs (AMD EPYC).", "Together these used 8.5 vCPU-hours."]}}